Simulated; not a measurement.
{"formula": "Ga3AlP4", "space_group": "P-43m", "property": "point defect", "of": {"defect": "Ga vacancy"}, "method": {"name": "r²SCAN supercell at one k-point, searched from several starting structures in PBEsol, corrected for its size, and set against HSE06's band edges, with the energies of the states that are stable or nearly so from a larger supercell of 96 atoms", "program": "VASP 6.6.1, with our DFT code for the band edges and the permittivity, and pydefect 0.10.1 for the correction", "known_error": "This sort of defect wasn't checked systematically, but donors' levels deeper than 0.1 eV were 0.4 eV from measured ones on average, and anion vacancies' 0.6 eV; formation energies were 0.5 eV off for Schottky and Frenkel pairs, nearly all in halides, and a like calculation of neutral oxygen vacancies was 0.8 eV off; those tests had no larger supercell."}, "notes": ["At a charge of −1 or above, the vacancy's holes can bond the anions around it in many ways. So further starting structures brought those anions together, or moved one towards the empty site. The most promising new structures, if any, were also relaxed in r²SCAN, and count where it finds them clearly lower. A still lower one isn't ruled out.", "The remaining notes are on the crystal's structure and ground state.", "The gap in r²SCAN is typically 20 to 30% too narrow, by our tests."], "values": {"host_band_gap_eV": 2.29, "stable_charges": [3, 1, -1, -2, -3], "transition_levels": [{"charges": "+3/+1", "above_valence_band_eV": 0.52, "below_conduction_band_eV": 1.77}, {"charges": "+1/-1", "above_valence_band_eV": 0.84, "below_conduction_band_eV": 1.45}, {"charges": "-1/-2", "above_valence_band_eV": 1.09, "below_conduction_band_eV": 1.21}, {"charges": "-2/-3", "above_valence_band_eV": 1.42, "below_conduction_band_eV": 0.88}], "formation_energy_with_fermi_level_at_valence_band_top_eV": {"+3": 1.7, "+2": 2.37, "+1": 2.75, "0": 3.98, "-1": 4.43, "-2": 5.52, "-3": 6.94}, "formation_energy_with_fermi_level_in_mid_gap_eV": 3.23, "growth_for_these_energies": {"favours_the_defect": "most", "chemical_potentials_from_elements_at_0_K_eV": {"Ga": -1.05}, "in_equilibrium_with": ["elemental P", "solid GaP from the Materials Project"]}, "opposite_growth": {"chemical_potentials_from_elements_at_0_K_eV": {"Ga": 0.0}, "in_equilibrium_with": ["elemental Ga"], "adds_to_formation_energy_eV": 1.05}, "unpaired_electrons": {"+3": 0, "+1": 0, "-1": 2, "-2": 1, "-3": 0}, "capture_of_a_carrier": {"charge_before": -1, "captures": "electron", "zero_phonon_line_eV": 1.21, "relaxation_energy_eV": 0.23, "mean_phonon_energy_meV": 27, "huang_rhys_factor": 8.6, "classical_barrier_to_nonradiative_capture_eV": 1.02, "emission_peak_if_radiative_eV": 0.97, "emission_width_at_300_K_eV": 0.27}}, "structure": {"cell": {"a": 5.46}, "sites": [["Ga", "3c", 0, 0.5, 0.5], ["Al", "1a", 0, 0, 0], ["P", "4e", 0.25, 0.25, 0.25]], "relaxed_in": "r²SCAN", "starting_structure": "an ordered model of a disordered alloy, made by putting other elements into a structure from the Materials Project or the Crystallography Open Database and relaxing it with the learned potential PET-OMat"}, "ground_state": {"method": "r²SCAN", "program": "our DFT code", "energy_above_hull_meV_per_atom": 3, "magnetic_order": "none"}, "notes_on_the_results": {"notes": ["Charges from +3 to −3 were calculated, in a supercell of 48 atoms whose images lie 9.5 Å apart. There, at one mean-value k-point, away from Γ, VASP relaxed 41 defect structures with PBEsol, and then, with r²SCAN, the best at each charge that the defect held. A relaxation stops, often at its first step in the second functional, once it is predicted to gain under 4 meV more in the first or 8 meV in the second, and that gain is counted. One that runs out of steps may have up to 50 meV left. The size correction (after Kumagai and Oba) uses a static permittivity of 10.9.", "Aligned by the mean electrostatic potential, HSE06's valence-band top lies 0.27 eV below r²SCAN's, and its conduction-band bottom 0.13 eV above r²SCAN's, whose gap is 1.89 eV with the supercell's settings. Unless it is said below, a deep level stays put while those edges move, so its depth changes by that edge's shift.", "With r²SCAN, VASP also relaxed the states that are stable or nearly so in a larger supercell, of 96 atoms whose images lie 13.4 Å apart, and corrected them likewise. That changed their energies by +0.07 eV at +3, +0.04 eV at +2, +0.08 eV at +1, −0.02 eV at 0, −0.18 eV at −1, −0.14 eV at −2 and −0.07 eV at −3. The results include those changes, while the structures, the relaxation that follows a capture and any other state's energy are the first cell's. Counting from the valence-band top, the first cell alone gave (+3/+1) at 0.51 eV; (+1/−1) at 0.98 eV; (−1/−2) at 1.05 eV; (−2/−3) at 1.34 eV. A still larger cell might move (+1/−1) and the formation energy by up to as much again, either way.", "The level (+3/+1) takes more than one electron at once (negative U), and there the charge +2 lies 0.14 eV higher. The level (+1/−1) takes more than one electron at once (negative U), and there the charge 0 lies 0.39 eV higher.", "At a charge of −3, its 4 nearest P (at first 2.36 Å away) move about 0.15 Å inwards. At a charge of −2, with one unpaired electron and 71% of the atoms' spin on four P, its 4 nearest P (at first 2.36 Å away) move about 0.1 Å inwards. At a charge of −1, with two unpaired electrons and 55% of the atoms' spin on two P, its 4 nearest P (at first 2.36 Å away) move about 0.05 Å inwards. At a charge of +1, one P atom nearby moves 2.4 Å, into the empty site, and then has 3 P at 2.26 Å. At a charge of +3, one P atom nearby moves 2.3 Å, into the empty site, and then has 3 P at 2.25 Å.", "These energies put the crystal 3 meV per atom above its competing phases of other formulas, which is within the functional's error, so it is taken as level with them, which narrows the chemical potentials' range or fixes them.", "At a charge of −1 the defect can capture an electron from the conduction-band bottom, which frees 1.21 eV. The atoms then move, by 2.4 amu^½ Å in mass-weighted distance, and give 0.23 eV to phonons, so the emission peaks at 0.97 eV. Of that relaxation, 0.08 eV is the correction for the cell's size, mostly for the ions' polarisation beyond it. The motion and its forces are only those within the cell. By the forces that set off that motion, the phonons' mean energy is 27 meV, and so the Huang–Rhys factor is 8.6. That makes the band 0.19 eV wide at half its height in the cold, and 0.27 eV at 300 K. The two states' parabolas cross 1.0 eV up, which is the classical barrier to capture without light. Any error in HSE06's gap passes into these energies. Stiff modes rule the phonons' mean energy, so the Huang–Rhys factor is a lower bound. In our tests in GaN, this method's emission peaks were 0.15 to 0.9 eV too low.", "The size correction reaches 2.1 eV in the first supercell, so the energy at a charge of −3 is less sure. Each charge's spin was chosen at a k-point that splits degenerate levels, and in PBEsol unless another came close there, so a higher one may be the true one. At a charge of +1 and +3 it has in effect become P on Ga's site beside a vacancy of P. No barrier to that change was calculated, so a plain vacancy may persist, with other levels. Only the nearest neighbours are listed, so longer bonds may be left out."]}, "run_times": {"this_property": ["Our DFT code, r²SCAN single point (8 atoms, 54 k-points): 4 s on 4 vCPUs (AMD EPYC).", "Our DFT code, HSE06 single point with band energies (8 atoms, 54 k-points, bands at 2 k-points): 17 s on 16 vCPUs (AMD EPYC).", "Our DFT code, r²SCAN single point with band energies (8 atoms, 108 k-points, bands at 4 k-points): 5 s on 4 vCPUs (AMD EPYC).", "Our DFT code, r²SCAN DFPT Γ-point phonons, permittivity and Born charges with their ground state (8 atoms, 5×5×5 k-mesh, further k-points of its own for the field's response): 19 s on 16 vCPUs (AMD EPYC).", "pydefect, finite-size charge corrections, 51 runs: 1 to 3 s each on 4 vCPUs, summing to 2.0 min.", "Its runs, timed or not, include those on the perfect crystal, and any on an element, but not those behind its hull of competing phases."]}}